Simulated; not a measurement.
{"formula": "FrCu2BrCl2", "space_group": "P2_1/m", "property": "effective masses", "method": {"name": "r²SCAN+rVV10 without spin–orbit coupling or phonons, as the bare bands' conductivity masses, averaged over each edge's carriers at 300 K", "program": "The DFT code and BoltzTraP2 26.3.1"}, "notes": ["A carrier's mass is the harmonic mean over directions.", "The distance to the next band is the least at one k-point, among the states within 0.1 eV of the edge.", "A density-of-states mass gives the effective density of states at 300 K, and can lie under the conductivity mass where a band isn't parabolic.", "Spin–orbit coupling on its heavy atoms can change the masses markedly.", "The remaining notes are on the crystal's structure and ground state.", "Nearly all the compounds of Fr from which the hull is built are copies of like elements' compounds, so a missing competing phase is likelier than usual.", "r²SCAN binds monovalent Cu in halides too weakly against divalent Cu and the metal, by 0.3 to 0.5 eV for each Cu atom in our tests against measurement. So it makes the real CuCl, CuBr and CuI unstable, and halides with less Cu too stable.", "r²SCAN+rVV10 puts Cu's and Ag's filled d levels too high, so such a compound's gap is typically 1 to 2 eV too narrow, and can close."], "caution": "Some of these results are doubtful; see the notes after them.", "structure": {"cell": {"a": 7.575, "b": 5.806, "c": 7.485, "beta": 107.1}, "sites": [["Fr", "2e", 0.1619, 0.25, 0.3243], ["Cu", "4f", 0.3723, 0.4741, 0.845], ["Br", "2e", 0.658, 0.25, 0.8901], ["Cl", "2e", 0.1122, 0.25, 0.8082], ["Cl", "2e", 0.6581, 0.25, 0.3842]], "relaxed_in": "r²SCAN+rVV10", "starting_structure": "a guess, made by putting other elements into another crystal's structure, with its cell estimated from like compounds, by learned potentials and a fit to DFT's volumes"}, "values": {"electron_mass_mₑ": 0.37, "electron_masses_by_direction_mₑ": {"at 2° from a": 0.34, "along b": 0.36, "at 2° from the normal to the ab plane": 0.41}, "electron_density_of_states_mass_mₑ": 0.36, "effective_density_of_conduction_states_at_300_K_per_cm3": 5.4e+18, "conduction_bottom_at": "Γ", "distance_to_the_next_conduction_band_eV": 1.74, "hole_mass_mₑ": 5.5, "hole_masses_by_direction_mₑ": {"at 4° from the normal to the bc plane": 4.5, "along b": 4.8, "at 4° from c": 8.7}, "hole_density_of_states_mass_mₑ": 4.2, "effective_density_of_valence_states_at_300_K_per_cm3": 2.1e+20, "valence_top_at": "Γ", "distance_to_the_next_valence_band_eV": 0.0}, "ground_state": {"method": "r²SCAN+rVV10", "program": "dft", "energy_above_hull_meV_per_atom": 5, "magnetic_order": "none"}, "notes_on_the_results": {"on_the_method": {"known_error": "We have no test on bands as narrow as its holes', whose masses depend strongly on the functional, and whose real carriers often hop as small polarons, while in our tests the electrons' masses of 12 semiconductors were 8% off HSE06's."}}, "run_times": {"this_property": ["r²SCAN+rVV10 single point with band energies, 6 runs (12 atoms, 36 k-points): from 11 s (bands at 58 k-points) to 39 s (bands at 320 k-points) on 16 vCPUs (Intel Xeon), summing to 2.6 min.", "BoltzTraP2, band interpolation and Boltzmann transport (12 atoms, 9 bands, 499 irreducible k-points): 18 s on 4 vCPUs (AMD EPYC).", "Together these used 43 vCPU-minutes."]}}